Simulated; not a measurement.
{"material": "amorphous Ca₇₀Mg₂₀La₁₀", "nominal_atomic_percent": {"Ca": 70.0, "La": 10.0, "Mg": 20.0}, "how_its_cells_were_made": "The learned potential PET-MAD-S 1.6 cooled 6 melts of about 100 atoms (starting temperature 1600 to 2000 K) at 18 to 22 K/ps, with its pressure corrected to DFT's, to 45% of their starting temperature, and then to 300 K in a few ps. VASP, in r²SCAN at one k-point, without spin, then relaxed each glass's atoms and volume at 0 K. So fast a quench leaves more disorder than a real glass has, and the composition may really crystallise or unmix.", "cell": "Number 4 of 6. One cell's values scatter about the glass's.", "atoms_in_the_cell": {"Ca": 70, "La": 10, "Mg": 20}, "structure": {"method": "A learned potential's quench, relaxed in r²SCAN by VASP.", "cubic_cell_side_angstrom": 15.716, "positions_angstrom": {"Ca": [[6.02, 4.37, 7.77], [8.57, 0.27, 11.86], [6.72, 14.7, 8.53], [13.26, 6.92, 11.64], [10.93, 13.17, 12.56], [2.95, 3.33, 11.98], [5.92, 9.71, 15.6], [0.7, 3.98, 14.85], [13.46, 1.66, 1.27], [2.28, 5.37, 2.26], [14.0, 13.53, 8.53], [12.72, 4.44, 14.47], [2.17, 14.2, 6.87], [6.54, 0.74, 15.04], [11.26, 9.96, 10.52], [14.53, 13.02, 12.52], [12.07, 6.41, 5.23], [8.54, 13.16, 15.45], [14.51, 14.72, 4.47], [2.81, 7.02, 5.57], [4.4, 13.18, 15.5], [10.11, 13.46, 8.84], [14.85, 7.12, 8.09], [4.96, 9.4, 11.68], [3.65, 10.65, 5.68], [10.12, 9.23, 3.93], [6.62, 3.4, 11.36], [5.99, 5.87, 1.42], [3.46, 6.74, 14.45], [14.99, 10.01, 10.45], [10.48, 4.23, 11.18], [12.47, 3.8, 7.92], [5.24, 11.61, 8.53], [14.88, 3.67, 11.02], [12.16, 10.06, 7.0], [8.08, 2.57, 2.24], [15.28, 8.2, 3.67], [8.99, 9.86, 13.48], [9.04, 1.8, 8.55], [9.98, 2.76, 5.35], [1.67, 10.48, 13.77], [7.08, 12.52, 11.84], [2.7, 0.94, 15.06], [3.97, 1.36, 8.76], [2.21, 12.41, 10.3], [15.44, 4.67, 5.2], [0.32, 14.04, 0.6], [10.62, 0.85, 14.91], [12.49, 13.39, 0.41], [13.17, 11.27, 3.41], [8.77, 4.05, 14.65], [0.07, 10.85, 6.66], [10.88, 0.05, 3.17], [12.84, 9.92, 14.0], [15.52, 7.46, 15.2], [8.35, 5.89, 4.6], [2.87, 2.61, 5.48], [2.53, 8.8, 8.89], [2.83, 9.08, 1.8], [2.09, 4.73, 8.6], [6.84, 6.64, 13.46], [1.31, 11.93, 3.31], [4.61, 15.32, 11.91], [15.33, 1.5, 7.36], [14.6, 0.76, 13.73], [12.35, 0.69, 10.53], [3.33, 14.98, 3.18], [0.75, 1.92, 2.66], [6.31, 1.36, 5.42], [0.85, 0.19, 10.63]], "La": [[7.01, 14.53, 2.79], [11.19, 4.42, 2.2], [12.31, 7.63, 1.22], [1.32, 6.89, 11.69], [4.56, 2.49, 2.1], [5.99, 7.95, 7.77], [8.28, 7.27, 10.35], [9.09, 7.56, 0.98], [6.06, 8.59, 4.12], [8.06, 11.58, 5.89]], "Mg": [[7.78, 10.97, 2.24], [4.93, 11.77, 2.88], [13.19, 2.38, 4.56], [8.22, 10.5, 9.29], [5.05, 3.72, 14.64], [11.47, 7.03, 8.75], [8.95, 14.98, 5.8], [11.95, 0.34, 6.88], [10.52, 6.95, 13.57], [10.6, 10.59, 0.81], [15.04, 10.59, 0.79], [10.03, 12.65, 3.11], [11.52, 13.18, 5.7], [5.2, 4.9, 4.54], [5.32, 13.66, 5.61], [1.83, 14.01, 13.28], [9.26, 5.23, 7.8], [14.5, 5.01, 1.96], [4.64, 6.2, 10.64], [9.2, 8.34, 7.11]]}}, "density": {"method": "The volume that VASP's r²SCAN gave after the learned potential's quench.", "known_error": "Against 31 measured amorphous metals it was 3% high on average, and its root-mean-square error in a change was 9%.", "g_per_cm3": 2.0}, "resistivity": {"method": "Calculated by the Kubo–Greenwood formula, in r²SCAN without spin, by our plane-wave PAW DFT code, at 500 eV on a shifted 3×3×3 mesh. The formula's delta function is broadened to a half-width of 0.1 eV at 1/e of its height. The conductivity is averaged over the axes. The structure is VASP's relaxed one, with no thermal motion, so the temperature enters only by the Fermi function. Spin–orbit coupling, localisation beyond the cell, and a real sample's impurities, voids and surfaces are left out.", "known_error": "It narrowly missed our bar on 93 measured amorphous metals with under 40% of Mn, Fe and Co. It was about 10% low on average, and the root-mean-square error of the logarithm was 26% (32% among films), against 53% for one constant. By a split made afterwards, the 71 that are based on transition metals give 21% against 28%, with 83% of clearly different pairs in the right order, where our bar is 85%. All ten that measure over 300 µΩ cm came out at 0.4 to 0.7 of that. Only one of the 93 held nitrogen, and none was a boride or phosphide of an early transition metal.", "at_300_k_microohm_cm": 113.0, "at_other_broadenings_microohm_cm": {"0.05 eV": 113.0, "0.2 eV": 117.0, "0.4 eV": 143.0}, "notes_on_the_results": {"cautions": ["Among the checked alloys that were calculated at 100 to 200 µΩ cm, one constant did as well as this method (22%), so a small difference from another such alloy may not be real."]}}, "density_of_states": {"method": "Our sums over the same levels, in r²SCAN without spin, by our plane-wave PAW DFT code, each broadened by exp(−x²/s²) with s = 0.15 eV, and counting both spins.", "known_error": "It wasn't checked against measurements. A measured Sommerfeld coefficient is larger than the bare one, by the electrons' coupling to vibrations and spins.", "at_the_fermi_level_per_ev_and_atom": 1.1}, "run_times": ["r²SCAN ground state and Kubo–Greenwood sums in our DFT code (100 atoms): 770 s on 16 vCPUs (AMD EPYC)."]}